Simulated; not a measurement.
{"formula": "TaAl4", "space_group": "I4/m", "property": "relaxed structure and formation energy", "method": {"name": "r²SCAN", "program": "dft", "known_error": "On alloys and other crystals with few anions or none in our tests, it missed measured formation enthalpies by 0.05 eV per atom and volumes by 1.5% on average. Its competing phases and elements may have used any of our builds. Put on one zero, their energies agreed within 0.13 meV per atom in nine of ten, but about one magnetic run in fifty ended in another state."}, "notes": ["A learned potential took the relaxation's first steps, and DFT finished it. No distortion of lower symmetry was looked for, except any that an order of spins or orbitals brings, so the crystal may be unstable against one.", "The values with spin–orbit coupling rest on a further run, with no atom moved. All the others leave it out.", "The hull is built from a list of measured and predicted phases of these elements, in the same method. Most of those were relaxed by a learned potential and then loosely by DFT, which in a few left the potential's cell as it was.", "In our tests the cohesive energies of 22 transition metals missed by 0.4 eV per atom on average, and a compound carries its elements' errors in proportion.", "The states at the Fermi level are averaged over about 0.1 eV.", "The formation energy is relative to bcc Ta and fcc Al.", "Our list of phases has no other structure of this formula, so none was compared."], "caution": "Some of these results are doubtful; see the notes after them.", "structure": {"cell": {"a": 6.537, "c": 3.742}, "sites": [["Ta", "2a", 0, 0, 0], ["Al", "8h", 0.2037, 0.389, 0]], "relaxed_in": "r²SCAN", "before_relaxation": {"source": "a calculated one from the Alexandria database", "space_group": "I4/m", "cell": {"a": 6.598, "c": 3.75}, "sites": [["Ta", "2a", 0, 0, 0], ["Al", "8h", 0.2028, 0.3882, 0]]}}, "values": {"formation_energy_eV_per_atom": -0.189, "energy_above_hull_meV_per_atom": 106, "cohesive_energy_eV_per_atom": 4.65, "band_gap_eV": 0.0, "states_at_fermi_level_per_eV_per_atom": 0.54, "unenhanced_sommerfeld_coefficient_mJ_per_K2_per_mol_of_atoms": 1.27, "density_g_per_cm3": 6.0, "volume_Å3_per_atom": 15.99, "magnetic_order": "none", "formation_energy_with_spin_orbit_eV_per_atom": -0.188, "band_gap_with_spin_orbit_eV": 0.0, "states_at_fermi_level_with_spin_orbit_per_eV_per_atom": 0.54, "dimensions_of_bonding": 3, "is_polar": false, "nearest_neighbours_Å": {"Al–Al": 2.68, "Ta–Al": 2.79}, "neighbours": {"Ta": "12 Al (8 at 2.79 and 4 at 2.87 Å) [cuboctahedron]", "Al": "9 Al at 2.68 to 3.03 Å and 3 Ta (2 at 2.79 and 1 at 2.87 Å) [cuboctahedron]"}, "shortest_distances_of_other_pairs_Å": {"Ta–Ta": 3.74}, "lowest_mixture_of_other_formulas": [{"formula": "TaAl3", "space_group": "I4/mmm", "share_of_atoms": 0.8, "formation_energy_eV_per_atom": -0.369, "structure_is_from": "the Materials Project"}, {"formula": "Al", "share_of_atoms": 0.2}], "energy_above_that_mixture_meV_per_atom": 106}, "notes_on_the_results": {"notes": ["In a separate calculation of its elastic constants at 0 K, a strain lowered the structure's energy, so it came out mechanically unstable. These values are for it undistorted.", "No lower state came from starting with parallel or opposed spins."]}, "run_times": {"relaxation_and_ground_state": ["The learned potential PET-MAD, first guess at the structure, which DFT may not use (5 atoms): 9 s on 4 vCPUs (AMD EPYC).", "r²SCAN single point, 6 runs: from 5 s (5 atoms, 384 k-points, light settings) to 8 s (5 atoms, 1,215 k-points) on 4 vCPUs (AMD EPYC), summing to 39 s.", "r²SCAN single point, 2 runs (10 atoms, 192 k-points, spin-polarised, light settings): 5 to 6 s each on 16 vCPUs (AMD EPYC).", "r²SCAN relaxation (5 atoms, 500 k-points, 4 steps): 8 s on 4 vCPUs (AMD EPYC).", "r²SCAN single point with band energies (5 atoms, 648 k-points, bands at 366 k-points): 9 s on 4 vCPUs (AMD EPYC).", "r²SCAN single point with density of states (5 atoms, 360 k-points, 2,880-point k-mesh for the density of states): 9 s on 4 vCPUs (AMD EPYC).", "r²SCAN+SOC single point with density of states (5 atoms, 360 k-points, 2,880-point k-mesh for the density of states): 11 s on 16 vCPUs (AMD EPYC).", "Together these used 11 vCPU-minutes."]}}